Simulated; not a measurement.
{"formula": "C12H10Cl2N6S2Zn", "space_group": "C2/c", "property": "spin–orbit splittings at the band edges", "method": {"name": "r²SCAN with spin–orbit coupling", "program": "dft", "known_error": "In our tests on 11 semiconductors with no atom heavier than tellurium, r²SCAN's split-off energies were typically 5% under the measured ones (in Carrier and Wei, arXiv:cond-mat/0403409), while its gaps are usually too narrow, and its spin splittings have had only one test against measurement (Sakano et al., arXiv:1205.3005)."}, "notes": ["The bands, and so the gap, were made self-consistent with spin–orbit coupling, with no atom moved.", "The crystal has an inversion, which with time reversal keeps every level twofold, so no band's spins are split.", "Coordinates of k are in the reciprocal axes of the conventional cell.", "The remaining notes are on the crystal's structure and ground state.", "In a crystal of molecules, the gap in r²SCAN+rVV10 was typically 35 to 45% narrower than by G₀W₀ in our tests."], "values": {"r²SCAN_gap_without_the_coupling_eV": 2.15, "r²SCAN_gap_with_the_coupling_eV": 2.15, "valence_top_at": "near k = (0.17, 0.5, 0)", "conduction_bottom_at": "zone-boundary point k = (1, 0, 0)", "valence_spin_splitting_meV": 0, "valence_spin_splitting_coefficient_α_eV_Å": 0, "conduction_spin_splitting_meV": 0, "conduction_spin_splitting_coefficient_α_eV_Å": 0}, "structure": {"cell": {"a": 27.252, "b": 4.584, "c": 12.326, "beta": 102.48}, "sites": [["Zn", "4e", 0, 0.0673, 0.25], ["C", "8f", 0.097, 0.0275, 0.1968], ["C", "8f", 0.0979, 0.2046, 0.1077], ["C", "8f", 0.1373, 0.0484, 0.2903], ["C", "8f", 0.1377, 0.4053, 0.1096], ["C", "8f", 0.1779, 0.2494, 0.2908], ["C", "8f", 0.1776, 0.4318, 0.1984], ["N", "8f", 0.0563, 0.1638, 0.7013], ["N", "8f", 0.1426, 0.1099, 0.8833], ["N", "8f", 0.213, 0.2375, 0.386], ["H", "8f", 0.0414, 0.2561, 0.6259], ["H", "8f", 0.067, 0.3271, 0.758], ["H", "8f", 0.0679, 0.1921, 0.0342], ["H", "8f", 0.1355, 0.4592, 0.5367], ["H", "8f", 0.2079, 0.4148, 0.6982], ["S", "8f", 0.1947, 0.0067, 0.9633], ["Cl", "8f", 0.0348, 0.3418, 0.3966]], "relaxed_in": "r²SCAN+rVV10", "starting_structure": "a measured one from the Crystallography Open Database"}, "ground_state": {"method": "r²SCAN+rVV10", "program": "dft", "energy_above_hull_meV_per_atom": 234, "magnetic_order": "none"}, "notes_on_the_results": {"notes": ["Without the coupling, neither edge is a threefold level that lies clear of the other bands, so no split-off energy is given."]}, "run_times": {"this_property": ["r²SCAN single point, 2 runs (66 atoms): 9 s (15 k-points) and 18 s (60 k-points) on 16 vCPUs.", "r²SCAN single point with band energies, 3 runs (66 atoms, 15 k-points): from 35 s (bands at 39 k-points) to 46 s (bands at 26 k-points) on 16 vCPUs (Intel Xeon), summing to 2.0 min.", "r²SCAN+SOC single point with band energies (66 atoms, 15 k-points, with a search for the band edges over many further k-points): 76 s on 16 vCPUs (Intel Xeon).", "Together these used 59 vCPU-minutes."]}}